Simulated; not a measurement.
{"formula": "YScRuO6", "space_group": "P-31c", "property": "Bader charges", "method": {"name": "r²SCAN, with Bader's analysis of the density", "program": "our DFT code", "known_error": "In our tests on over 100 crystals, our DFT code's and VASP's mean charges of an element differed by 0.01 e in the median, and by about 0.3 e at most, in perchlorates, where our DFT code's match a calculation with all the electrons."}, "notes": ["A Bader charge is not an oxidation state: in a salt it's usually smaller, and in an alloy it also counts how the atoms share the space.", "Our own script averages the atoms' charges, and gives any maximum of the density on a bond between two like atoms of a non-metal or metalloid to those atoms.", "Electrons between the atoms, as in an electride, count as an atom's unless the density has a maximum there.", "The remaining notes are on the crystal's structure and ground state.", "Without a U, r²SCAN can turn an insulating oxide or halide with moments into a metal.", "r²SCAN can give a metal moments that are too large, or that the real one lacks, and can choose the wrong order."], "caution": "The crystal's structure or ground state is in some doubt; see the notes after the results.", "structure": {"cell": {"a": 5.228, "c": 9.568}, "sites": [["Y", "2b", 0, 0, 0], ["Sc", "2c", "1/3", "2/3", 0.25], ["Ru", "2d", "2/3", "1/3", 0.25], ["O", "12i", 0.0254, 0.3681, 0.6379]], "relaxed_in": "r²SCAN", "starting_structure": "a calculated one from the Alexandria database"}, "values": {"mean_charges_e": {"Y": 2.32, "Sc": 2.1, "Ru": 2.27, "O": -1.12}, "mean_basin_volumes_Å3": {"Y": 12.8, "Sc": 8.3, "Ru": 9.2, "O": 13.8}}, "ground_state": {"method": "r²SCAN", "program": "our DFT code", "energy_above_hull_meV_per_atom": 84, "magnetic_order": "ferromagnetic"}, "notes_on_the_results": {"notes": ["The remaining notes are on the crystal's structure and ground state.", "The Ru ions lie on a symmetry axis and, by a rough count from the net moment, may have their d level partly filled. Uniform strains that split it led to no clearly lower state, but no run started from a Jahn–Teller distortion that alternates from ion to ion. So r²SCAN could have missed a gap that needs such a distortion, or an order of the orbitals or charges.", "The ground state leaves out spin–orbit coupling, which is strong on Ru, and can change or remove the moments, and with them the order and any gap."]}, "run_times": {"this_property": ["Our DFT code, r²SCAN single point with Bader charges (18 atoms, 600 k-points, spin-polarised): 24 s on 16 vCPUs (AMD EPYC)."]}}